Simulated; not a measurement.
{"formula": "CdCl2", "space_group": "R-3m", "property": "the optical frequencies, with the atoms that move in each", "method": {"name": "lattice dynamics at Γ, starting from the crystal as relaxed in PBE+D3", "program": "our DFT code", "run_in": "PBE+D3", "as_run": ["Our DFT code calculated the vibrations at Γ by perturbation theory in PBE+D3, for the relaxed crystal."], "in_general": "The harmonic frequencies at the zone centre of the primitive cell are calculated in the ground state's own method and magnetic order, for a metal or an insulator. They leave out the longitudinal shift, anharmonicity and the rest of the zone, so they can't show that a crystal is stable. Against 15 or more crystals' measurements, r²SCAN's and HSE06's highest frequency was typically 2 or 3% off, more if soft. Our DFT code gives the force constants, or VASP the forces on displaced atoms, from which our own scripts take them. The scripts impose the crystal's symmetry and the acoustic sum rule, and find the modes."}, "notes": ["Our DFT code calculated the vibrations at Γ by perturbation theory in PBE+D3, for the relaxed crystal."], "structure": {"cell": {"a": 3.856, "c": 17.578}, "sites": [["Cd", "3a", 0, 0, 0], ["Cl", "6c", 0, 0, 0.2513]], "relaxed_in": "PBE+D3", "starting_structure": "a measured one from the Crystallography Open Database"}, "values": {"lowest_optical_vibration_at_Γ_in_cm⁻¹": 125, "highest_vibration_at_Γ_without_the_longitudinal_shift_in_cm⁻¹": 222}, "notes_on_the_results": {"notes": ["Optical vibrations at Γ in cm⁻¹, each with the element that has the largest share of its kinetic energy: 125 (×2, 100% Cl), 147 (×2, 61% Cl), 200 (61% Cl), 222 (100% Cl). In a polar crystal these are the transverse frequencies.", "Each element's frequency in cm⁻¹, if one of its atoms moved in every primitive cell, all in step, with the other atoms held, as a root mean square over sites and directions: Cd 104 and Cl 148. That leaves out the forces between an atom and its own copies, the nearest 3.9 Å away, so an atom that moved alone could be far faster. The root mean square of all the frequencies at Γ, with the three acoustic ones as zero, is 135 cm⁻¹."]}, "run_times": {"this_calculation": ["Our DFT code, PBE+D3 DFPT Γ-point phonons with their ground state (3 atoms, 108 k-points): 4 s on 4 vCPUs (Intel Xeon)."]}}